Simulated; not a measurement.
{"material": "amorphous SiO₂/largely crystalline HfO₂ with an oxide layer of 50% Dy and 50% Pa", "family": "dipole layers between amorphous silica and largely crystalline hafnia", "design": {"dopant": "Dy", "codopant": "Pa", "share": 50}, "added_cations_1e14_per_cm2": {"Dy": 3.63, "Pa": 3.63}, "method": "Learned potentials made this structure. NEP89 quenched the two films, and PET-MAD relaxed them, and then, with every mass set to 25 u, melted the middle of the stack at 5000 K, held it at 3200 K for 4.5 ps, cooled it to 1400 K in 9 ps and then to 100 K, and relaxed it. r²SCAN in our DFT code at 500 eV (PAW, Γ point, dipole correction) then relaxed it for up to 12 steps, towards 0.12 eV/Å. Atoms tagged 0 stayed where the potentials put them, and those tagged 2 moved as one body. The undoped stacks' and crystalline oxides' values were calculated beforehand in our DFT code, with the same PAW files. A threshold shift is the vacuum step of a blank, which is the same stack with a layer of HfO₂, less this stack's. The learned potential is poor for open 4f shells, so it melted Y in place of Dy, and only the DFT relaxation tells the two apart. There Dy is trivalent, with its 4f electrons held in the core, so their levels are left out of the gap.", "check_against_measurements": "This method missed its check: for six elements, differences between mean shifts were 0.32 V off, where 0.25 was allowed and predicting no change gives 0.44. That supports a large change's direction, and not its size. The other quantities are unchecked. Measured with Dy alone, in other stacks: about −0.25 V from a 1 nm cap, of which an unknown share reached the interface (Van Elshocht et al., Journal of Vacuum Science and Technology B 27, 209, 2009). No measured shift was compared for Pa.", "limits": "There is no silicon channel, gate metal or fixed charge, and the layer was put at the interface by hand. The potentials have no explicit long-range electrostatics. PET-MAD's energies favour large dipoles more than r²SCAN's do, so it probably exaggerates differences between layers. The slab's free faces can set its gap. The melt's height is fixed by an assumed volume for each oxide, which the added thickness mostly repeats.", "note": "This is one small glass. Its step scatters from glass to glass by 0.6 to 1.2 V, depending on the layer, so only the mean of many is a prediction. A state's shares are as our DFT code divides it among the atoms, and another division would give other shares.", "caution": "Some of these results are doubtful; see the notes after them.", "zero_of_the_shifts": "The blank only adds HfO₂ to HfO₂, which should shift nothing, yet its vacuum step lies 0.26 ± 0.05 V from that of the stack with no layer, for an unknown cause. So the zero of these shifts is unsure by about that much, and those from the blank were mostly more negative than the measured ones. This layer's mean shift is negative from the blank and positive from the stack with no layer, so the calculation doesn't show which way it moves a threshold.", "threshold_shift_of_all_cells_V": {"mean": -0.192, "standard_error": 0.068, "cells": 128, "mean_from_the_stack_with_no_layer": 0.073}, "r2SCAN": {"vacuum_step_hafnia_less_silica_eV": -2.249, "slab_gap_eV": 2.759, "highest_filled_state_shares": {"O": 0.95, "Si": 0.04, "Hf": 0.0, "Pa": 0.0, "Dy": 0.01}, "lowest_empty_state_shares": {"O": 0.11, "Si": 0.0, "Hf": 0.01, "Pa": 0.88, "Dy": 0.0}, "threshold_shift_V": 0.589, "largest_force_left_eV_per_angstrom": 0.076, "dopants": {"Dy": {"effective_coordination_number": 5.27, "oxygen_bond_angstrom": 2.258, "share_of_its_oxygens_on_Si": 0.5, "share_of_its_oxygens_on_Hf": 0.55}, "Pa": {"effective_coordination_number": 5.96, "oxygen_bond_angstrom": 2.213, "share_of_its_oxygens_on_Si": 0.19, "share_of_its_oxygens_on_Hf": 0.71}}, "Si_O_Si_bridges": 42, "oxygens_on_one_Si": 12, "O_O_bonds": 0}, "structure_from_the_learned_potentials": {"cell_angstrom": [10.5, 10.5, 30.0], "elements": "O O O O O O Si O O O O Si O Si O O O O O O Si Si O O O Si O O Si Si O O Si O O O Si Si O O O Si O Si O Si O O O O O Si Si Si O O Si Si O Si O Si O Si O O O Si O O O Si O Hf Hf O O Hf O Hf Hf O O Hf O O Hf O O O O O Hf Hf Hf O O O O O O Hf O Hf O O O Hf O Hf O Hf Hf Hf O O Hf O O O O O O Hf O O O O O O O O Hf O O O Hf Hf O O Hf Hf O O O O O O Pa O Dy Dy Pa Dy O O O O O Pa O O O O Pa O O Dy", "tags": "011100101001001010101011100101000010110010110100011001110010010011011101122211221122222221111111222122221222111221111121211112221121122121222111111111111111111111111111", "positions_angstrom": [[5.513, 0.102, 5.791], [9.33, 0.898, 10.068], [10.413, 6.308, 12.314], [6.028, 7.008, 10.76], [1.048, 9.253, 6.554], [4.401, 6.578, 8.679], [4.368, 3.122, 9.868], [0.268, 1.223, 5.75], [1.796, 8.533, 17.075], [9.171, 1.807, 7.736], [7.974, 6.078, 5.622], [6.527, 3.617, 11.923], [6.774, 4.021, 6.6], [9.333, 6.546, 8.363], [0.275, 7.332, 18.702], [2.059, 8.61, 8.868], [10.201, 8.809, 11.534], [5.366, 3.629, 8.682], [9.39, 6.65, 9.945], [2.837, 3.448, 9.241], [5.107, 7.69, 9.637], [8.251, 4.642, 6.4], [5.049, 3.818, 11.206], [8.134, 7.562, 12.114], [7.053, 5.134, 12.207], [6.03, 10.327, 8.805], [4.247, 4.987, 6.637], [6.683, 0.257, 10.22], [10.263, 1.562, 8.888], [2.489, 8.698, 10.43], [8.074, 7.434, 7.809], [4.642, 2.486, 6.382], [9.298, 1.867, 6.116], [9.106, 3.44, 5.678], [8.109, 0.597, 12.429], [2.879, 0.58, 6.29], [2.216, 8.86, 15.54], [1.489, 6.07, 12.051], [4.71, 0.629, 8.264], [7.489, 8.835, 5.695], [3.814, 0.6, 12.832], [4.408, 0.924, 6.674], [2.04, 7.384, 11.273], [3.081, 0.987, 11.466], [7.22, 0.104, 7.751], [2.389, 4.881, 14.749], [5.75, 8.758, 8.568], [9.016, 5.047, 7.789], [2.831, 7.26, 6.734], [1.979, 2.216, 11.506], [2.198, 10.187, 10.981], [1.318, 0.357, 6.67], [1.547, 7.996, 7.461], [1.64, 3.348, 10.369], [1.834, 5.658, 16.163], [1.59, 4.779, 11.092], [7.268, 7.373, 6.375], [4.265, 6.544, 7.057], [4.19, 1.591, 10.427], [5.257, 3.793, 7.069], [1.049, 0.831, 8.207], [6.736, 6.726, 12.204], [5.643, 7.14, 6.415], [7.098, 10.354, 6.139], [7.468, 2.688, 10.947], [4.104, 8.614, 10.495], [0.276, 7.023, 7.743], [7.93, 1.105, 10.893], [2.254, 5.872, 13.461], [0.306, 2.946, 9.562], [8.124, 0.929, 5.478], [9.577, 7.355, 11.38], [2.134, 10.254, 20.782], [0.375, 1.934, 24.092], [0.375, 7.189, 24.09], [5.628, 3.087, 24.513], [0.056, 2.594, 17.084], [5.472, 3.54, 19.165], [9.129, 8.338, 24.514], [9.126, 9.774, 22.986], [0.19, 0.803, 20.365], [5.622, 9.969, 20.821], [2.12, 8.336, 24.516], [7.375, 7.19, 24.095], [7.374, 0.684, 22.505], [3.874, 0.684, 22.503], [2.125, 4.523, 22.993], [5.626, 8.338, 24.522], [9.126, 5.896, 24.463], [4.036, 4.942, 18.473], [7.425, 9.616, 14.664], [9.151, 4.825, 20.928], [5.642, 8.625, 19.031], [9.034, 8.638, 19.104], [7.419, 0.745, 20.366], [5.532, 7.273, 20.522], [7.378, 3.411, 22.698], [3.875, 5.936, 22.508], [0.378, 5.927, 22.51], [9.013, 7.232, 14.712], [0.377, 3.401, 22.701], [3.874, 7.187, 24.094], [5.622, 0.646, 24.46], [2.124, 9.772, 22.985], [5.865, 1.985, 20.427], [0.375, 8.651, 22.692], [2.128, 5.894, 24.464], [5.627, 4.527, 22.989], [2.145, 4.842, 20.747], [4.008, 0.77, 20.386], [7.37, 4.597, 19.004], [5.625, 9.775, 22.991], [9.129, 4.525, 22.992], [7.429, 6.062, 20.402], [3.825, 7.395, 18.543], [8.082, 2.832, 15.69], [2.102, 8.795, 19.099], [7.318, 9.938, 18.852], [2.123, 3.083, 24.521], [9.009, 5.43, 16.689], [3.876, 3.41, 22.704], [7.352, 7.39, 18.813], [3.55, 7.941, 15.266], [3.796, 6.131, 20.319], [9.753, 0.723, 14.593], [9.124, 0.644, 24.458], [3.876, 8.658, 22.705], [0.374, 0.677, 22.506], [5.522, 4.785, 20.842], [1.636, 3.526, 14.445], [7.374, 5.937, 22.51], [8.943, 1.825, 19.598], [4.228, 6.508, 16.653], [9.126, 3.086, 24.518], [5.623, 5.896, 24.463], [0.306, 9.904, 18.955], [7.376, 1.94, 24.088], [0.3, 5.962, 20.37], [7.374, 8.658, 22.704], [2.124, 0.642, 24.457], [3.874, 1.936, 24.089], [7.759, 1.274, 14.365], [3.888, 9.911, 18.908], [6.052, 5.812, 16.272], [6.094, 7.25, 13.6], [5.846, 1.201, 15.153], [6.593, 2.898, 13.386], [2.629, 10.393, 15.271], [7.201, 7.635, 15.605], [5.591, 8.329, 16.859], [9.542, 9.274, 13.543], [1.148, 1.689, 15.336], [1.972, 3.494, 18.284], [5.762, 3.418, 15.502], [0.217, 4.741, 18.699], [2.728, 2.473, 16.777], [9.049, 9.995, 20.884], [9.022, 8.374, 17.026], [2.125, 7.384, 20.511], [10.486, 6.922, 16.491], [0.849, 8.421, 14.783], [9.132, 7.296, 20.604], [3.741, 2.405, 19.297], [6.306, 2.881, 17.53], [8.751, 3.506, 17.675], [3.949, 4.837, 15.262], [1.241, 2.306, 19.835], [4.719, 10.097, 14.422]]}, "structure_after_r2SCAN": {"cell_angstrom": [10.5, 10.5, 30.0], "elements": "O O O O O O Si O O O O Si O Si O O O O O O Si Si O O O Si O O Si Si O O Si O O O Si Si O O O Si O Si O Si O O O O O Si Si Si O O Si Si O Si O Si O Si O O O Si O O O Si O Hf Hf O O Hf O Hf Hf O O Hf O O Hf O O O O O Hf Hf Hf O O O O O O Hf O Hf O O O Hf O Hf O Hf Hf Hf O O Hf O O O O O O Hf O O O O O O O O Hf O O O Hf Hf O O Hf Hf O O O O O O Pa O Dy Dy Pa Dy O O O O O Pa O O O O Pa O O Dy", "tags": "011100101001001010101011100101000010110010110100011001110010010011011101122211221122222221111111222122221222111221111121211112221121122121222111111111111111111111111111", "positions_angstrom": [[5.513, 0.102, 5.791], [9.306, 0.927, 10.076], [10.309, 6.376, 12.279], [5.972, 6.955, 10.714], [1.048, 9.253, 6.554], [4.401, 6.578, 8.679], [4.35, 3.155, 9.85], [0.268, 1.223, 5.75], [1.229, 8.765, 16.776], [9.171, 1.807, 7.736], [7.974, 6.078, 5.622], [6.475, 3.667, 11.793], [6.774, 4.021, 6.6], [9.333, 6.546, 8.363], [-0.269, 7.718, 18.436], [2.059, 8.61, 8.868], [10.035, 8.913, 11.502], [5.366, 3.629, 8.682], [9.363, 6.678, 9.939], [2.837, 3.448, 9.241], [5.078, 7.702, 9.621], [8.251, 4.642, 6.4], [4.991, 3.939, 11.152], [8.017, 7.622, 12.039], [7.134, 5.12, 12.086], [6.03, 10.327, 8.805], [4.247, 4.987, 6.637], [6.666, 0.242, 10.223], [10.263, 1.562, 8.888], [2.479, 8.759, 10.412], [8.074, 7.434, 7.809], [4.642, 2.486, 6.382], [9.298, 1.867, 6.116], [9.106, 3.44, 5.678], [7.984, 0.713, 12.405], [2.879, 0.58, 6.29], [1.722, 9.063, 15.246], [1.369, 6.138, 11.934], [4.71, 0.629, 8.264], [7.489, 8.835, 5.695], [3.776, 0.655, 12.829], [4.408, 0.924, 6.674], [1.929, 7.483, 11.244], [3.076, 1.051, 11.455], [7.22, 0.104, 7.751], [1.98, 4.952, 14.625], [5.75, 8.758, 8.568], [9.016, 5.047, 7.789], [2.831, 7.26, 6.734], [1.986, 2.299, 11.508], [2.203, 10.264, 10.928], [1.318, 0.357, 6.67], [1.547, 7.996, 7.461], [1.618, 3.39, 10.337], [1.448, 5.886, 15.957], [1.484, 4.864, 10.962], [7.268, 7.373, 6.375], [4.265, 6.544, 7.057], [4.221, 1.64, 10.449], [5.257, 3.793, 7.069], [1.049, 0.831, 8.207], [6.692, 6.679, 12.128], [5.643, 7.14, 6.415], [7.098, 10.354, 6.139], [7.399, 2.724, 10.837], [4.087, 8.615, 10.504], [0.276, 7.023, 7.743], [7.881, 1.153, 10.839], [2.151, 5.885, 13.317], [0.295, 2.949, 9.546], [8.124, 0.929, 5.478], [9.491, 7.433, 11.345], [1.54, 10.588, 20.438], [-0.238, 2.308, 23.739], [-0.238, 7.563, 23.737], [5.015, 3.461, 24.16], [-0.446, 2.875, 17.015], [4.936, 3.912, 18.868], [8.516, 8.712, 24.162], [8.513, 10.148, 22.633], [-0.401, 1.169, 20.024], [5.022, 10.34, 20.458], [1.507, 8.71, 24.163], [6.762, 7.564, 23.742], [6.762, 1.058, 22.152], [3.261, 1.058, 22.15], [1.512, 4.897, 22.64], [5.012, 8.712, 24.17], [8.512, 6.27, 24.111], [3.454, 5.279, 18.184], [6.815, 9.735, 14.476], [8.566, 5.196, 20.571], [5.054, 8.996, 18.652], [8.465, 9.02, 18.754], [6.814, 1.101, 20.018], [4.961, 7.648, 20.158], [6.766, 3.785, 22.346], [3.262, 6.31, 22.155], [-0.235, 6.301, 22.158], [8.623, 7.442, 14.572], [-0.236, 3.775, 22.348], [3.262, 7.561, 23.742], [5.009, 1.02, 24.107], [1.511, 10.146, 22.632], [5.29, 2.357, 20.112], [-0.238, 9.025, 22.339], [1.515, 6.268, 24.112], [5.014, 4.901, 22.636], [1.543, 5.203, 20.363], [3.404, 1.126, 20.042], [6.773, 4.99, 18.72], [5.012, 10.149, 22.638], [8.516, 4.899, 22.639], [6.829, 6.468, 20.055], [3.235, 7.743, 18.236], [7.73, 3.084, 15.536], [1.509, 9.139, 18.787], [6.736, 10.305, 18.491], [1.51, 3.457, 24.168], [8.362, 5.842, 16.502], [3.262, 3.784, 22.351], [6.775, 7.766, 18.421], [3.054, 8.148, 15.033], [3.213, 6.503, 19.996], [9.263, 0.765, 14.695], [8.511, 1.018, 24.106], [3.263, 9.032, 22.353], [-0.238, 1.051, 22.154], [4.915, 5.159, 20.519], [1.032, 3.716, 14.356], [6.761, 6.311, 22.158], [8.357, 2.207, 19.301], [3.648, 6.69, 16.427], [8.512, 3.46, 24.165], [5.01, 6.27, 24.11], [-0.269, 10.292, 18.59], [6.762, 2.314, 23.735], [-0.294, 6.327, 20.031], [6.761, 9.032, 22.351], [1.511, 1.016, 24.104], [3.261, 2.31, 23.736], [7.365, 1.37, 14.307], [3.29, 10.289, 18.536], [5.488, 6.034, 16.127], [5.983, 7.072, 13.53], [5.494, 1.467, 15.189], [6.375, 2.952, 13.251], [2.106, 10.606, 15.052], [6.777, 7.73, 15.519], [5.048, 8.63, 16.532], [9.093, 9.396, 13.389], [0.601, 1.851, 15.272], [1.431, 3.815, 18.065], [5.438, 3.654, 15.239], [-0.343, 5.146, 18.317], [2.128, 2.613, 16.683], [8.453, 10.362, 20.527], [8.56, 8.678, 16.722], [1.558, 7.758, 20.223], [10.021, 7.16, 16.258], [0.401, 8.524, 14.497], [8.527, 7.676, 20.257], [3.184, 2.81, 19.04], [5.918, 3.17, 17.332], [8.222, 3.833, 17.47], [3.495, 4.803, 15.214], [0.716, 2.666, 19.656], [4.396, 10.265, 14.608]]}, "notes_on_the_results": {"known_limit": "Where our DFT code holds a lanthanide's 4f shell in the core, it uses pslibrary's PAW files with an added f projector. That projector was set by agreement with VASP, so a repeat in VASP isn't wholly independent. "}, "run_times": ["melt and quench of 2 cells with the learned potential PET-MAD, 64 runs (168 atoms): 2,068 to 5,717 s each on 4 vCPUs (AMD EPYC, Intel Xeon).", "r²SCAN relaxation in our DFT code, 128 runs (168 atoms): 324 to 1,745 s each on 16 vCPUs (AMD EPYC, Intel Xeon).", "HSE06 single point in our DFT code, 4 runs (168 atoms): 558 to 1,203 s each on 16 vCPUs (AMD EPYC, Intel Xeon)."]}